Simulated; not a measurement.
{"formula": "Y8Sn5Ge", "space_group": "I-4", "property": "Mössbauer parameters", "of": {"nucleus": "119Sn"}, "method": {"name": "r²SCAN", "program": "dft", "known_error": "In our tests its isomer shifts missed 27 measured ones by 0.12 mm/s on average, and its splittings were typically a quarter off, and too large for tin(II)."}, "notes": ["The parameters are for atoms at rest. Velocities are for the γ ray of 23.87 keV. The splitting has the sign of eQVzz, for the excited level's tabulated quadrupole moment Q of −132 mb (Stone, IAEA, INDC(NDS)-0833, 2021). A site's number counts its element's sites in the structure's order.", "The isomer shift is against CaSnO₃ or SnO₂, from the density at the nucleus by a straight line that is fitted to the measured shifts of 27 sites. How well it ranks similar crystals hasn't been tested.", "Spin–orbit coupling is left out, which can move the gradients at and beside Sn. In our tests it moved some heavy elements' by next to nothing, and Bi's in Bi₂Se₃ by over half."], "values": {"sites": {"Sn1": {"isomer_shift_mm_per_s": 1.84, "quadrupole_splitting_mm_per_s": -0.68, "Vzz_1e21_V_per_m2": 8.22, "asymmetry": 0, "Vzz_axis": "along c"}, "Sn2": {"isomer_shift_mm_per_s": 1.82, "quadrupole_splitting_mm_per_s": -0.64, "Vzz_1e21_V_per_m2": 7.54, "asymmetry": 0.39, "Vzz_axis": "at right angles to c"}}, "mean_isomer_shift_mm_per_s": 1.83}, "structure": {"cell": {"a": 9.203, "c": 9.278}, "sites": [["Y", "8g", 0.0673, 0.1901, 0.3039], ["Y", "8g", 0.0704, 0.3217, 0.9478], ["Sn", "2a", 0, 0, 0], ["Sn", "8g", 0.1228, 0.2499, 0.6263], ["Ge", "2c", 0, 0.5, 0.25]], "relaxed_in": "r²SCAN", "starting_structure": "a calculated one from the Alexandria database"}, "ground_state": {"method": "r²SCAN", "program": "dft", "energy_above_hull_meV_per_atom": 11, "magnetic_order": "none"}, "notes_on_the_results": {"notes": ["By Löwdin's projections, Sn1's valence shell holds 1.38 s and 3.34 p electrons, of which the p orbital along the axis of Vzz holds 1.08 electrons, and the two across it 1.13 each on average; Sn2's valence shell holds 1.37 s and 3.36 p electrons, of which the p orbital along the axis of Vzz holds 1.09 electrons, and the two across it 1.13 each on average. These counts move charge from anions to cations, so they compare only between sites with like neighbours, and to about 0.03 electron. In our tests an imbalance of under 0.2 electron followed the gradient poorly. In a few test crystals an s electron was worth about +3.6 mm/s of shift, and a p electron −0.4."]}, "run_times": {"this_property": ["r²SCAN single point with electric field gradients, 2 runs (14 atoms): 18 s (256 k-points) and 27 s (500 k-points) on 16 vCPUs (AMD EPYC).", "r²SCAN single point (14 atoms, 256 k-points): 23 s on 16 vCPUs (AMD EPYC).", "Together these used 18 vCPU-minutes."]}}